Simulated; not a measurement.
{"property": "formation energy and charge levels of a defect in a 2D semiconductor or insulator", "host": "monolayer SnO (litharge type)", "formula": "SnO", "defect": "a vacancy on a site of O", "symbol": "v_O", "series": ["Atoms on a site of O, in monolayer SnO, with what is put in changing", "Monolayers with a vacancy on the site of an anion, with the host changing"], "method": "Plane-wave PAW DFT in our DFT code, on a free-standing monolayer that repeats only in its plane, with no symmetry and no vibrations. r²SCAN+rVV10 made 64 rough relaxations in a cell of 64 sites at one k-point, from different sites, remade bonds, random moves and net spins, and from the lowest neutral shapes among 120 relaxations in the learned potential PET-MAD and in another. r²SCAN+rVV10 relaxed the lowest few at each charge in the main cell of 100 sites at Γ, and HSE06, which has no dispersion here, relaxed the lowest few of those, and each charge's shape at the next. r²SCAN+rVV10 also tried HSE06's lowest. rev-vdW-DF2 relaxed only r²SCAN+rVV10's lowest, or failing that HSE06's. Each of these three functionals has its own lattice, which is held. Forces were brought under 0.025 eV/Å. The charges from −2 to +2 were tried. The screened hybrid is a single point on HSE06's structure. It is r²SCAN with a share of exact exchange that follows the sheet's calculated screening, from 21% at short range to 100% at long range. Spin–orbit coupling is only in the values that name it, which are single points with any moment along the normal. Each listed charge's lowest state in the main cell was tested by our DFT code's search for lower electronic states. A charged cell is corrected to a lone defect by our own form of the dielectric-slab correction (after Komsa and others, Phys. Rev. X 4, 031044), with r²SCAN+rVV10's static polarisabilities and the far atoms' potentials.", "lab_check_and_known_error": "This kind missed its lab check for levels, sites and ionisation energies, and passed it for the type of doping. The levels were measured by tunnelling in Mo and W dichalcogenides on substrates, while these sheets are free, and are themselves uncertain by 0.1 to 0.35 eV. With spin–orbit shifts added, HSE06's one-electron levels missed 21 measured depths by 0.30 eV on average (14% of the gap, against a mark of 10%), mostly by being shallower, and ordered 87% of clearly different pairs rightly. Its charge transition levels missed 12 by 0.29 eV (15%), the screened hybrid's by 0.27 (14%), and both ordered only 55% rightly. HSE06 had the measured type of doping in 24 of 26 cases, and the site, shape or spin in 10 of 14, some of them measured on thicker crystals, and two hosts' ionisation energies missed by 3% on average. Before doubtful measurements were set aside those were 25 of 29, 10 of 15 and, for three hosts, 6%. No formation energy was checked against a measurement. In r²SCAN+rVV10, and mostly in Mo and W dichalcogenides, a cell about twice as large moved formation energies and levels by 0.02 eV on average (under 1% of the mean energy or gap), though a shallow carrier's can move by 0.2. In that functional VASP repeated 49 formation energies to 0.02 eV on average (0.7% of their mean size), and 99 levels to under 0.01 eV (0.3% of the gap). In 59 cases from across this kind, a search with three times the starts found an HSE06 state that was over 0.1 eV lower (4% of a typical gap) at 10 of 195 charges, by up to 0.85 eV, though at none in a Mo or W dichalcogenide.", "definitions": "A defect counts as named while its guests stay near their sites and no other atom leaves its own by most of a bond. Other defects of the same atoms, such as swaps, weren't searched in full. Charge transition levels are thermodynamic, between the lowest shapes and spins found at each charge, and include the weakly screened energy of charging a sheet in vacuum. Of the band gaps, only the screened hybrid's and G₀W₀'s have that energy too, so a level just beyond another method's edge (a negative depth) can be inside a free sheet's gap. The screened hybrid's depths can be a few tenths of an eV too large, as its gap is mostly wider than G₀W₀'s and lacks spin–orbit coupling. A substrate or a dielectric would narrow the gap, and make donors and acceptors shallower. A carrier spreads over the cell if its mean weight on the outer half of the atoms is over 60% of that on all. A charge that is only such a carrier isn't counted, and a method that doesn't hold a charge has no value for its levels. A defect that is positive at mid-gap acts as a donor, and one that is negative as an acceptor, while a neutral one may still be a deep trap. There two charges are given where a level lies within 0.1 eV, and a neutral defect's spread carrier counts as given up. The screening length is 2π times the in-plane polarisability. One-electron levels are Kohn–Sham eigenvalues above that method's valence band, aligned by the far atoms with no charge correction. They're among the ten bands on either side of the last filled one, less those that spread over the cell. Without spin or spin–orbit coupling each holds two electrons. HSE06's solid reservoirs have r²SCAN+rVV10's cells, which are scaled to its own minimum unless they hold layers, chains or molecules. In a limit that is rich in one of the host's elements, the monolayer sets the other's, and no further compound is considered. A method in which the monolayer is unstable against its elements has no such limits. Heights count from the bent sheet, and nearest atoms are in Å from the defect's middle, with z along the normal. Moments are Hirshfeld's. A small v is a vacancy.", "notes": ["The defects' structures include a slight distortion of the whole sheet.", "v_O(+2) fits the model of its charge poorly, so its correction is less sure.", "v_O(-1) is counted, in r²SCAN+rVV10 and the runs that start from it, with another shape. There: A site of O is empty, and around it O–Sn is 2.17 (×2), 2.20 (×4) and 2.26 (×2) Å, against 2.21 Å in the perfect sheet. Of the host's atoms, these have drawn apart: O–Sn from 2.21 to 2.71 Å and O–Sn from 2.21 to 2.80 Å.", "The charge -3 wasn't tried, and may be stable too."], "host_values": {"lattice_constants_Å": {"HSE06": [3.778], "r²SCAN+rVV10": [3.755], "rev-vdW-DF2": [3.815]}, "bonds_in_HSE06_Å": {"Sn–O": [2.22]}, "band_gap_eV": {"HSE06": 3.99, "screened hybrid": 5.62, "r²SCAN+rVV10": 3.42, "rev-vdW-DF2": 3.05, "r²SCAN+rVV10 with spin–orbit coupling": 3.41, "G₀W₀ from r²SCAN, on HSE06's structure": 5.5}, "valence_band_from_the_vacuum_eV": {"HSE06": -6.1, "screened hybrid": -7.05, "r²SCAN+rVV10": -5.85, "rev-vdW-DF2": -5.58, "r²SCAN+rVV10 with spin–orbit coupling": -5.86}, "static_screening_length_in_r²SCAN+rVV10_Å": 35.6, "carriers_trapped_by_the_perfect_sheet": {"about": "In the same cells and methods, the sheet with no defect was searched for a pair of holes or of electrons that traps itself, from joined atoms and broken bonds, and in HSE06 for a single carrier, from a few distortions. A positive depth means that they are lower trapped than in the band, and a negative one that the state is metastable. No barrier to trapping was calculated, and none of this was checked against a measurement.", "states": [{"carriers": "an electron", "structure_in_HSE06": "Of the host's atoms, these have drawn apart: O–Sn from 2.22 to 3.40 Å (×2). The sheet bends by 0.2 Å across the cell. The largest moment is 0.62 μB, on Sn.", "transition": "(0/-1)", "below_the_conduction_band_eV": {"HSE06": 0.28, "screened hybrid": 0.99}}, {"carriers": "two electrons", "structure_in_HSE06": "Of the host's atoms, these have drawn together: Sn–Sn from 3.78 to 2.96 Å. Of the host's atoms, these have drawn apart: O–Sn from 2.22 to 3.37 Å (×2) and O–Sn from 2.22 to 3.41 Å (×2). The sheet bends by 0.2 Å across the cell.", "transition": "(0/-2)", "below_the_conduction_band_eV": {"HSE06": 0.14, "screened hybrid": 0.84, "r²SCAN+rVV10": -0.21}}, {"carriers": "a hole", "structure_in_HSE06": "No bond is made or broken. The largest moment is 0.52 μB, on Sn.", "transition": "(+1/0)", "above_the_valence_band_eV": {"HSE06": 0.01, "screened hybrid": 0.78}}, {"carriers": "two holes", "structure_in_HSE06": "One O lies 0.25 Å from the sheet's middle plane, with 1 O at 1.45 Å and 2 Sn at 2.18 and 2.20 Å. A site of O is empty, and around it Sn–Sn is 3.74, 3.85, 3.89, 4.02, 4.16 and 4.33 Å, against 3.54 and 3.78 Å in the perfect sheet. Of the host's atoms, these have drawn apart: O–Sn from 2.22 to 2.68 Å and O–Sn from 2.22 to 2.90 Å. The sheet bends by 0.3 Å across the cell.", "transition": "(+2/0)", "above_the_valence_band_eV": {"HSE06": -1.02, "screened hybrid": -0.39, "r²SCAN+rVV10": -1.55}}]}, "formation_energy_eV_per_formula_unit": {"HSE06": -2.35, "r²SCAN+rVV10": -2.63, "rev-vdW-DF2": -2.62}}, "formation_energy_when_neutral_eV": {"from O₂ gas": {"HSE06": 4.09, "r²SCAN+rVV10": 4.46, "rev-vdW-DF2": 4.11}, "Sn-rich": {"HSE06": 1.74, "r²SCAN+rVV10": 1.83, "rev-vdW-DF2": 1.49}, "O-rich": {"HSE06": 4.09, "r²SCAN+rVV10": 4.46, "rev-vdW-DF2": 4.11}}, "charge_with_the_Fermi_level_at_mid_gap": {"HSE06": "0", "screened hybrid": "0", "r²SCAN+rVV10": "0", "rev-vdW-DF2": "0"}, "charges_stable_within_the_gap": {"HSE06": [2, 1, 0, -1, -2], "screened hybrid": [2, 1, 0, -1, -2]}, "charge_transition_levels": [{"transition": "(+2/+1)", "from_the_vacuum_eV": {"HSE06": -4.74, "screened hybrid": -4.93, "r²SCAN+rVV10": -4.95, "rev-vdW-DF2": -4.74, "r²SCAN+rVV10 with spin–orbit coupling": -4.96}, "above_the_valence_band_eV": {"HSE06": 1.36, "screened hybrid": 2.12, "r²SCAN+rVV10": 0.9, "rev-vdW-DF2": 0.84, "r²SCAN+rVV10 with spin–orbit coupling": 0.9}, "below_the_conduction_band_eV": {"HSE06": 2.63, "screened hybrid": 3.5, "r²SCAN+rVV10": 2.51, "rev-vdW-DF2": 2.2, "r²SCAN+rVV10 with spin–orbit coupling": 2.51}}, {"transition": "(+1/0)", "from_the_vacuum_eV": {"HSE06": -4.53, "screened hybrid": -4.64, "r²SCAN+rVV10": -4.66, "rev-vdW-DF2": -4.55, "r²SCAN+rVV10 with spin–orbit coupling": -4.67}, "above_the_valence_band_eV": {"HSE06": 1.57, "screened hybrid": 2.41, "r²SCAN+rVV10": 1.19, "rev-vdW-DF2": 1.03, "r²SCAN+rVV10 with spin–orbit coupling": 1.19}, "below_the_conduction_band_eV": {"HSE06": 2.42, "screened hybrid": 3.21, "r²SCAN+rVV10": 2.22, "rev-vdW-DF2": 2.02, "r²SCAN+rVV10 with spin–orbit coupling": 2.22}}, {"transition": "(0/-1)", "caution": "Some of these results are doubtful; see the notes after them.", "from_the_vacuum_eV": {"HSE06": -2.84, "screened hybrid": -3.02, "r²SCAN+rVV10": -2.88, "rev-vdW-DF2": -2.75, "r²SCAN+rVV10 with spin–orbit coupling": -2.9}, "above_the_valence_band_eV": {"HSE06": 3.26, "screened hybrid": 4.03, "r²SCAN+rVV10": 2.97, "rev-vdW-DF2": 2.83, "r²SCAN+rVV10 with spin–orbit coupling": 2.96}, "below_the_conduction_band_eV": {"HSE06": 0.73, "screened hybrid": 1.59, "r²SCAN+rVV10": 0.44, "rev-vdW-DF2": 0.21, "r²SCAN+rVV10 with spin–orbit coupling": 0.45}, "notes_on_the_results": {"caution": ["At the charge -1, r²SCAN+rVV10 has another shape or spin than HSE06, and rev-vdW-DF2 starts from that."]}}, {"transition": "(-1/-2)", "caution": "Some of these results are doubtful; see the notes after them.", "from_the_vacuum_eV": {"HSE06": -2.67, "screened hybrid": -2.74, "r²SCAN+rVV10": -2.66, "rev-vdW-DF2": -2.6, "r²SCAN+rVV10 with spin–orbit coupling": -2.68}, "above_the_valence_band_eV": {"HSE06": 3.43, "screened hybrid": 4.31, "r²SCAN+rVV10": 3.2, "rev-vdW-DF2": 2.98, "r²SCAN+rVV10 with spin–orbit coupling": 3.18}, "below_the_conduction_band_eV": {"HSE06": 0.56, "screened hybrid": 1.31, "r²SCAN+rVV10": 0.22, "rev-vdW-DF2": 0.07, "r²SCAN+rVV10 with spin–orbit coupling": 0.23}, "notes_on_the_results": {"caution": ["At the charge -1, r²SCAN+rVV10 has another shape or spin than HSE06, and rev-vdW-DF2 starts from that."]}}], "agreement_of_the_methods": "HSE06, r²SCAN+rVV10 and rev-vdW-DF2 agree on the sign of the formation energy from the elements, and span 0.37 eV, or 8% of the largest. HSE06, screened hybrid, r²SCAN+rVV10 and rev-vdW-DF2 agree on its charge at mid-gap. From the vacuum, the 4 functionals' (+2/+1) levels span 0.21 eV, or 5% of HSE06's gap. From the vacuum, the 4 functionals' (+1/0) levels span 0.13 eV, or 3% of HSE06's gap. From the vacuum, the 4 functionals' (0/-1) levels span 0.27 eV, or 7% of HSE06's gap. From the vacuum, the 4 functionals' (-1/-2) levels span 0.14 eV, or 4% of HSE06's gap.", "states": [{"charge": 2, "method": "HSE06", "net_spin_μB": 0, "structure": "A site of O is empty, and around it Sn–Sn is 3.84 (×4), 3.92 and 3.94 Å, against 3.54 and 3.78 Å in the perfect sheet.", "one_electron_levels_in_the_gap_eV": {"HSE06": ["3.25: empty, 74% on Sn, 26% on O", "3.35: empty, 68% on Sn, 32% on O", "3.81 (×3): empty, 71% on Sn, 29% on O", "3.88: empty, 69% on Sn, 31% on O"], "r²SCAN+rVV10 with spin–orbit coupling": ["2.52 (×2): empty", "2.66 (×2): empty", "3.15 (×4): empty", "3.21 (×2): empty", "3.25 (×2): empty"]}, "charge_correction_eV": 2.92, "nearest_atoms": ["O 1.69 -1.47 0.04", "O -1.69 1.48 0.03", "O 1.48 1.70 -0.03", "O -1.48 -1.70 -0.02", "Sn -1.96 -0.11 -1.32", "Sn 1.96 0.10 -1.33", "Sn -0.10 1.96 1.33", "Sn 0.10 -1.97 1.33"]}, {"charge": 1, "method": "HSE06", "net_spin_μB": 1, "structure": "A site of O is empty, and around it Sn–Sn is 3.45, 3.47, 3.68, 3.74, 3.76 and 3.87 Å, against 3.54 and 3.78 Å in the perfect sheet. The sheet bends by 0.2 Å across the cell.", "largest_moments_μB": ["Sn 0.39", "Sn 0.16", "Sn 0.14"], "one_electron_levels_in_the_gap_eV": {"HSE06": ["1.33: up, filled, 73% on Sn, 27% on O", "3.15: up, empty, 77% on Sn, 23% on O", "3.86 (×2): up, empty, 70% on Sn, 30% on O", "2.59: down, empty, 74% on Sn, 26% on O", "3.39: down, empty, 75% on Sn, 25% on O", "3.93 (×2): down, empty, 70% on Sn, 30% on O"], "r²SCAN+rVV10 with spin–orbit coupling": ["1.19: filled", "2.06: empty", "2.47: empty", "2.73: empty", "3.26: empty", "3.32 (×3): empty", "3.37: empty"]}, "charge_correction_eV": 0.75, "nearest_atoms": ["Sn -1.90 0.01 -1.06", "O 1.50 -1.65 -0.11", "Sn 1.76 0.01 -1.40", "O 1.52 1.69 -0.12", "Sn -0.14 1.94 1.18", "Sn -0.13 -1.93 1.21", "O -1.92 -2.01 -0.03", "O -1.95 2.04 -0.04"], "next_states_found": [{"higher_by_eV": {"HSE06": 0.03}, "net_spin_μB": 1, "structure": "A site of O is empty, and around it Sn–Sn is 3.62 (×4), 3.68 and 3.73 Å, against 3.54 and 3.78 Å in the perfect sheet."}]}, {"charge": 0, "method": "HSE06", "net_spin_μB": 0, "structure": "A site of O is empty, and around it Sn–Sn is 3.27, 3.42 (×2), 3.56 and 3.58 (×2) Å, against 3.54 and 3.78 Å in the perfect sheet. The sheet bends by 0.1 Å across the cell.", "one_electron_levels_in_the_gap_eV": {"HSE06": ["1.38: filled, 79% on Sn, 21% on O", "3.39: empty, 76% on Sn, 24% on O", "3.91 (×2): empty, 70% on Sn, 30% on O"], "r²SCAN+rVV10 with spin–orbit coupling": ["1.18 (×2): filled", "2.81 (×2): empty", "3.34 (×2): empty", "3.39 (×2): empty"]}, "nearest_atoms": ["Sn -0.16 -1.69 1.20", "Sn 1.69 0.16 -1.21", "Sn -0.17 1.88 1.10", "Sn -1.89 0.17 -1.10", "O 1.61 -1.61 0.00", "O 1.82 1.92 0.06", "O -1.93 -1.84 -0.07", "O -2.14 2.14 0.00"]}, {"charge": -1, "method": "HSE06", "net_spin_μB": 1, "structure": "A site of O is empty, and around it Sn–Sn is 3.11, 3.29, 3.31, 3.42, 3.52 and 3.74 Å, against 3.54 and 3.78 Å in the perfect sheet. Of the host's atoms, these have drawn together: Sn–Sn from 3.54 to 3.11 Å. Of the host's atoms, these have drawn apart: O–Sn from 2.22 to 3.34 Å and O–Sn from 2.22 to 3.44 Å. The sheet bends by 0.2 Å across the cell.", "largest_moments_μB": ["Sn 0.49", "Sn 0.12", "Sn 0.12", "O 0.06"], "one_electron_levels_in_the_gap_eV": {"HSE06": ["0.06: up, filled, 60% on Sn, 40% on O", "0.16: up, filled, 60% on Sn, 40% on O", "1.12: up, filled, 83% on Sn, 17% on O", "1.73: up, filled, 79% on Sn, 21% on O", "3.32: up, empty, 76% on Sn, 24% on O", "0.08: down, filled, 60% on Sn, 40% on O", "0.17: down, filled, 60% on Sn, 40% on O", "1.32: down, filled, 83% on Sn, 17% on O", "2.95: down, empty, 78% on Sn, 22% on O", "3.43: down, empty, 76% on Sn, 24% on O"], "r²SCAN+rVV10 with spin–orbit coupling": ["0.05 (×4): filled", "0.11 (×2): filled", "1.11: filled", "1.34: filled", "2.32: filled", "2.82: empty", "3.20: empty", "3.26: empty"]}, "charge_correction_eV": 0.71, "nearest_atoms": ["Sn 0.07 -1.27 1.35", "Sn 1.67 -0.12 -1.06", "Sn -1.75 -0.13 -1.16", "Sn 0.10 2.02 1.26", "O 1.78 1.91 -0.12", "O -1.65 2.08 0.08", "O 1.70 -2.10 0.12", "O -2.40 -2.11 -0.74"], "next_states_found": [{"higher_by_eV": {"HSE06": 0.1}, "net_spin_μB": 1, "structure": "A site of O is empty, and around it Sn–Sn is 3.25, 3.36, 3.38, 3.40, 3.52 and 3.55 Å, against 3.54 and 3.78 Å in the perfect sheet. Of the host's atoms, these have drawn apart: O–Sn from 2.22 to 2.81 Å and O–Sn from 2.22 to 2.93 Å."}]}, {"charge": -2, "method": "HSE06", "net_spin_μB": 0, "structure": "One Sn lies 1.01 Å sideways from a site of Sn, with 1 O at 2.25 Å and 3 Sn at 3.04 (×2) and 3.08 Å. From it, that site's other neighbours are 1 O at 3.52 Å. One O lies 0.96 Å along the normal and 0.69 Å sideways from a site of O, with 3 Sn at 2.10 (×2) and 2.12 Å. A site of O is empty, and around it Sn–Sn is 3.38, 3.45 and 4.07 Å, against 3.54 and 3.78 Å in the perfect sheet. Of the host's atoms, these have drawn apart: O–Sn from 2.22 to 2.96 Å and O–Sn from 2.22 to 3.02 Å. The sheet bends by 0.2 Å across the cell.", "Bader_charges_e": ["Sn +0.05", "O -1.35"], "one_electron_levels_in_the_gap_eV": {"HSE06": ["0.04: filled, 61% on Sn, 39% on O", "0.09: filled, 61% on Sn, 39% on O", "0.14: filled, 60% on Sn, 40% on O", "0.17: filled, 60% on Sn, 40% on O", "1.36: filled, 83% on Sn, 17% on O", "1.78: filled, 83% on Sn, 17% on O", "3.39: empty, 75% on Sn, 25% on O", "3.92: empty, 73% on Sn, 27% on O"], "r²SCAN+rVV10 with spin–orbit coupling": ["0.06 (×2): filled", "0.11 (×2): filled", "0.17 (×2): filled", "0.21 (×2): filled", "1.27 (×2): filled", "1.65 (×2): filled", "2.91 (×2): empty"]}, "charge_correction_eV": 2.92, "nearest_atoms": ["Sn 0.79 0.47 1.19", "O -1.63 -0.77 -1.08", "Sn -2.55 -0.65 0.81", "Sn 2.57 1.58 -0.99", "O 2.54 -0.44 0.10", "Sn -1.11 -2.76 -1.45", "Sn -0.84 1.18 -1.33", "Sn 1.12 3.48 1.41", "O -2.81 -2.77 -0.03", "O 0.65 -2.73 -0.26", "O -2.65 1.56 -0.17", "O -0.72 3.66 0.28", "O 2.78 3.65 -0.02", "O -4.51 -0.57 -0.11", "Sn 2.55 -2.29 -1.13"], "next_states_found": [{"higher_by_eV": {"HSE06": 0.24}, "net_spin_μB": 2, "structure": "One Sn lies 0.50 Å outwards and 1.26 Å sideways from a site of Sn, with 3 Sn at 2.96 and 3.19 (×2) Å. From it, that site's other neighbours are 3 O at 3.35 (×2) and 3.97 Å. One O lies 0.71 Å along the normal and 0.72 Å sideways from a site of O, with 3 Sn at 2.07 and 2.11 (×2) Å. From it, that site's other neighbours are 1 Sn at 3.07 Å. A site of O is empty, and around it Sn–Sn is 3.33 and 3.78 (×2) Å, against 3.54 and 3.78 Å in the perfect sheet. Of the host's atoms, these have drawn apart: O–Sn from 2.22 to 2.70 Å (×2). The sheet bends by 0.2 Å across the cell."}, {"higher_by_eV": {"HSE06": 0.35}, "net_spin_μB": 0, "structure": "One Sn lies 0.51 Å outwards and 1.28 Å sideways from a site of Sn, with 3 Sn at 2.95 and 3.18 (×2) Å. From it, that site's other neighbours are 3 O at 3.34 (×2) and 3.98 Å. One O lies 0.69 Å along the normal and 0.73 Å sideways from a site of O, with 3 Sn at 2.07 and 2.11 (×2) Å. From it, that site's other neighbours are 1 Sn at 3.07 Å. A site of O is empty, and around it Sn–Sn is 3.33 and 3.80 (×2) Å, against 3.54 and 3.78 Å in the perfect sheet. Of the host's atoms, these have drawn apart: O–Sn from 2.22 to 2.73 Å (×2). The sheet bends by 0.2 Å across the cell. Its moments are opposed (a broken-symmetry state), so this isn't a true gap between multiplets."}]}], "run_times": ["r²SCAN+rVV10 single point in our DFT code (64 atoms): 26 s on 4 vCPUs (AMD EPYC).", "r²SCAN+rVV10 rough relaxations of the search, up to eight in turn, in our DFT code, 17 runs (63 atoms): 43 to 1,464 s each on 4 vCPUs (AMD EPYC, Intel Xeon).", "relaxations with a learned potential, and not DFT (63 atoms): 8 s on one shared H100.", "relaxations with the learned potential PET-MAD, and not DFT (63 atoms): 198 s on 16 vCPUs (AMD EPYC).", "r²SCAN+rVV10 single point in our DFT code, 7 runs (99 to 100 atoms): 32 to 163 s each on 16 vCPUs (AMD EPYC, Intel Xeon).", "r²SCAN+rVV10 relaxation in our DFT code, 11 runs (99 atoms): 47 to 284 s each on 16 vCPUs (AMD EPYC, Intel Xeon).", "HSE06 single point in our DFT code (100 atoms): 16 s on one H200.", "HSE06 relaxation in our DFT code, 22 runs (99 atoms): 11 to 44 s each on one H200.", "HSE06 search for a lower electronic state in our DFT code, 5 runs (99 atoms): 28 to 42 s each on one H200.", "r²SCAN+rVV10 search for a lower electronic state in our DFT code, 6 runs (99 atoms): 134 to 234 s each on 16 vCPUs (AMD EPYC, Intel Xeon).", "screened hybrid single point in our DFT code (100 atoms): 31 s on one H200.", "screened hybrid single point with a search for a lower electronic state in our DFT code, 5 runs (99 atoms): 32 to 93 s each on one H200.", "rev-vdW-DF2 single point in our DFT code (100 atoms): 28 s on 16 vCPUs (AMD EPYC).", "rev-vdW-DF2 relaxation with a search for a lower electronic state in our DFT code, 5 runs (99 atoms): 45 to 193 s each on 16 vCPUs (AMD EPYC, Intel Xeon).", "r²SCAN+rVV10 spin–orbit single point in our DFT code (100 atoms): 14 s on one H100.", "r²SCAN+rVV10 spin–orbit single point with a search for a lower electronic state in our DFT code, 5 runs (99 atoms): 10 to 26 s each on one H200.", "HSE06 search for a lower electronic state in our DFT code (99 atoms): 1,977 s on 16 vCPUs (Intel Xeon)."]}